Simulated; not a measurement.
{"formula": "Ca2IrCu", "space_group": "Amm2", "property": "plasma frequency and Fermi velocity", "method": {"name": "r²SCAN", "program": "The DFT code and BoltzTraP2 26.3.1", "known_error": "In our tests on 28 metals, its plasma frequencies missed the measured ones by 13% in the median and were mostly too high, most of all in the magnets Fe and FeSn, at 1.7 and 2.6 times the measured."}, "notes": ["BoltzTraP2 interpolated the bands from 980 irreducible k-points. The sums over the Fermi surface are at 300 K, without spin–orbit coupling. The plasma frequency is Drude's, unscreened. All electrons are taken to have one mean free path λ, which isn't calculated. Correlations that make electrons heavier are left out."], "structure": {"cell": {"a": 4.237, "b": 4.185, "c": 10.281}, "sites": [["Ca", "2a", 0, 0, 0], ["Ca", "2b", 0.5, 0, 0.2842], ["Ir", "2a", 0, 0, 0.7], ["Cu", "2b", 0.5, 0, 0.5862]], "relaxed_in": "r²SCAN", "starting_structure": "a calculated one from the Alexandria database"}, "values": {"plasma_frequency_eV": 2.14, "rms_fermi_velocity_1e5_m_per_s": 3.25, "resistivity_times_mean_free_path_1e-16_ohm_m2": 39.1, "lowest_plasma_frequency_eV": 1.78, "highest_plasma_frequency_eV": 2.44, "resistivity_times_mean_free_path_along_best_axis_1e-16_ohm_m2": 26.3, "resistivity_times_mean_free_path_along_worst_axis_1e-16_ohm_m2": 63.8}, "ground_state": {"method": "r²SCAN", "program": "dft", "energy_above_hull_meV_per_atom": 74, "magnetic_order": "none"}, "notes_on_the_results": {"notes": ["The plasma frequency is 2.44 eV along a, 2.16 along c and 1.78 along b, with a root mean square of 2.14. On their own k-mesh, these sums have 0.38 states per eV and atom at the Fermi level.", "The resistivity times λ is 26.3 × 10⁻¹⁶ Ω m² along a, 43.7 along c and 63.8 along b, with a harmonic mean of 39.1."]}, "run_times": {"this_property": ["r²SCAN single point with band energies, 4 runs (4 atoms, 480 k-points): from 25 s (bands at 375 k-points) to 41 s (bands at 320 k-points) on 4 vCPUs (Intel Xeon), summing to 2.3 min.", "r²SCAN single point with band energies (4 atoms, 480 k-points, bands at 980 k-points): 12 s on 16 vCPUs (Intel Xeon).", "BoltzTraP2, band interpolation and Boltzmann transport, 3 runs (4 atoms, 3 bands): from 3 s (150 irreducible k-points) to 5 s (980 irreducible k-points) on 4 vCPUs (AMD EPYC), summing to 11 s.", "Together these used 13 vCPU-minutes."]}}